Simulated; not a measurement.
{"formula": "Sr6Mg2In", "space_group": "Fmmm", "property": "magnetic ground state among collinear orders", "method": {"name": "r²SCAN", "program": "dft", "known_error": "On metals with no moment on V to Ni or in an f shell in our tests, it told rightly whether a magnet has a net moment or is an antiferromagnet in 4 of 7, gave moments to 7 of 18 that have no magnetic order, and made weak magnets' moments several times too large. Its competing phases and elements may have used any of our builds. Put on one zero, their energies agreed within 0.13 meV per atom in nine of ten, but about one magnetic run in fifty ended in another state."}, "notes": ["The moments are spins alone, and a site's is that within a sphere whose radius is about 0.4 of its atom's shortest bond.", "The polarisation is averaged over about 0.1 eV.", "This is the lowest state found from seven collinear starts."], "caution": "Some of these results are doubtful; see the notes after them.", "values": {"magnetic_order": "ferromagnetic", "kind_of_order_is_decided_in_this_method": false, "net_moment_μB_per_formula_unit": 0.28, "magnetisation_T": 0.009, "site_moments_μB": {"In": -0.06}, "spin_polarisation_at_fermi_level_percent": 3}, "structure": {"cell": {"a": 5.881, "b": 14.677, "c": 17.658}, "sites": [["Sr", "8h", 0, 0.3659, 0], ["Sr", "16m", 0, 0.1407, 0.1621], ["Mg", "8i", 0, 0, 0.3271], ["In", "4a", 0, 0, 0]], "relaxed_in": "r²SCAN", "starting_structure": "a calculated one from the Alexandria database"}, "ground_state": {"method": "r²SCAN", "program": "dft", "energy_above_hull_meV_per_atom": 36}, "notes_on_the_results": {"notes": ["Its moments are too faint for the states to be ranked, so the kind of order isn't decided.", "DFT often gives a metal weak moments that the real one lacks, so this one's may not be real."]}}